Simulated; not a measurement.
{"material": "amorphous Si₉₁Mg₉ oxynitride with 82% N", "nominal_atomic_percent": {"Mg": 3.82, "N": 47.17, "O": 10.36, "Si": 38.65}, "how_its_cells_were_made": "The learned potential PET-MAD-S 1.6 cooled 6 melts of about 100 atoms (starting temperature 3600 to 4200 K) at 80 to 93 K/ps, with its pressure corrected to DFT's, to 45% of their starting temperature, and then to 300 K in a few ps. VASP, in r²SCAN+rVV10 without spin, then relaxed each glass's atoms and volume at 0 K. Springs kept the hot anions from pairing. So fast a quench leaves more disorder than a real glass has, and the composition may really crystallise or unmix.", "cells": 6, "density": {"method": "The volume that VASP's r²SCAN+rVV10 gave after the learned potential's quench.", "known_error": "It was 4% from the measured density (root mean square) in 45 oxide glasses and dense films.", "g_per_cm3": 2.95}, "thermal_conductivity": {"method": "Calculated by the harmonic theory of Allen and Feldman, in r²SCAN+rVV10 without spin, by our plane-wave PAW DFT code. That relaxed each cell's atoms again at its volume, to 0.003 eV/Å, and found its force constants by perturbation theory, at 500 eV and Γ. They were interpolated to 4×4×4 wavevectors, with the long-ranged forces of the Born charges. A mode's diffusivity sums its couplings to the others by the heat flux, and we gave that sum's delta function a Gaussian's standard deviation of 1.7 to 1.8 meV, which is four spacings of the lower half of the modes. The modes have Bose–Einstein statistics, and the structure is frozen at every temperature. Anharmonicity, the long free paths of sound waves, any electrons' heat and a film's interfaces are left out.", "known_error": "It usually reads low, and it failed its check on films. For about 55 bulk oxide glasses at room temperature, it gave a median 0.8 of the measured value, and 0.65 to 1.1 for eight in ten. About a quarter of those were measured as diffusivities, which we multiplied by our own heat capacities. For 19 oxide and nitride films the median was 0.8 too, but that range was 0.5 to 1.6, and it predicted the changes between one laboratory's films no better than assuming none. In–Zn and In–Ga–Zn oxides read 0.45 to 0.75, and no oxide of Hf or Zr could be checked. Other temperatures are nearly unchecked, and the cold values can be much lower still, as Si₃N₄'s was at 100 K.", "numerical_tests": "In tests on three to fourteen oxide cells each, other k-points, a higher cutoff or HSE06 moved the value at 300 K by under 2%. Twice the atoms moved Al₂O₃'s by 2%, and SiO₂'s by −1 ± 8%. VASP's force constants, with our own sum, agreed within 3% in two cells.", "cautions": ["Some of these results are doubtful; see the notes after them."], "at_300_k_w_per_m_k": 1.32, "its_standard_error_over_the_cells": 0.02, "by_cell_at_300_k_w_per_m_k": {"1": 1.38, "2": 1.32, "3": 1.33, "4": 1.28, "5": 1.39, "6": 1.23}, "thermal_diffusivity_at_300_k_mm2_per_s": 0.635, "by_temperature_w_per_m_k": {"100 K": 0.488, "150 K": 0.788, "200 K": 1.02, "250 K": 1.19, "300 K": 1.32, "400 K": 1.5, "500 K": 1.6, "600 K": 1.67}, "notes_on_the_results": {"cautions": ["In every cell, halving or doubling the Gaussian changes the value at 100 K by 13 to 17%."]}}, "minimum_thermal_conductivity": {"method": "Cahill and Pohl's formula, for comparison, with the speeds of sound from Voigt's averages of VASP's r²SCAN+rVV10 elastic constants. For those a learned potential proposed how the ions follow a strain.", "known_error": "For about 75 oxides and nitrides, the value at 300 K was a median 1.0 times the measured one, and 0.7 to 1.6 for eight in ten. Such cells' Young's moduli average about a fifth under the measured ones, so the speeds are probably a tenth low.", "longitudinal_and_transverse_speeds_km_per_s": [9.33, 5.41], "at_300_k_w_per_m_k": 1.5, "at_high_temperature_w_per_m_k": 2.2}, "thermodynamics": {"method": "Our harmonic sums over the same r²SCAN+rVV10 modes of our DFT code, at constant volume.", "known_error": "They weren't checked against measurements. They leave out anharmonicity, expansion, the glass transition and the configurational entropy.", "heat_capacity_j_per_g_k": {"100 K": 0.179, "150 K": 0.333, "200 K": 0.476, "250 K": 0.6, "300 K": 0.705, "400 K": 0.862, "500 K": 0.966, "600 K": 1.04}, "vibrational_entropy_at_300_k_j_per_k_and_mole_of_atoms": 10.8, "zero_point_energy_mev_per_atom": 108.0}, "vibrations": {"method": "Our sums over the same harmonic r²SCAN+rVV10 modes and Allen–Feldman diffusivities of our DFT code, with the cells pooled. A participation ratio is 1 where all atoms share a mode's energy equally.", "known_error": "They weren't checked against measurements. In four cells of various glasses, VASP's wavenumbers agreed within about 5 cm⁻¹ (root mean square). So small a cell describes the lowest band poorly, and overstates a localised mode's participation ratio.", "columns": ["per cent of the modes", "their mean diffusivity in mm²/s", "per cent of the conductivity at 300 K", "their mean participation ratio at Γ", "per cent of the infrared intensity at Γ, by the Born charges of every cell"], "by_wavenumber_per_cm": {"0 to 100": [1.1, 2.366, 7.3, 0.18, 0.1], "100 to 200": [8.1, 0.94, 20.1, 0.38, 0.7], "200 to 300": [12.1, 0.766, 22.9, 0.47, 1.6], "300 to 400": [13.4, 0.691, 20.5, 0.49, 3.3], "400 to 500": [12.2, 0.562, 13.2, 0.48, 6.4], "500 to 600": [8.7, 0.46, 6.5, 0.45, 6.5], "600 to 700": [8.4, 0.335, 3.7, 0.35, 7.4], "700 to 800": [8.3, 0.224, 1.9, 0.27, 15.0], "800 to 900": [8.7, 0.222, 1.6, 0.25, 22.6], "900 to 1000": [7.6, 0.239, 1.1, 0.21, 19.4], "1000 to 1100": [6.1, 0.256, 0.7, 0.18, 10.0], "1100 to 1200": [4.1, 0.205, 0.3, 0.09, 5.3], "1200 to 1300": [0.9, 0.12, 0.0, 0.05, 1.1], "1300 to 1400": [0.2, 0.071, 0.0, 0.02, 0.7]}}, "dielectric_response": {"method": "Perturbation theory in r²SCAN+rVV10 by our DFT code, on a shifted 2×2×2 mesh, with the ions' part from the harmonic modes at Γ. One soft mode can dominate that part in a cell, so these are medians over every cell.", "known_error": "These weren't themselves checked against measurements. In 356 oxide cells both constants were a median 2% above those of a method in VASP, whose static constant erred by about 25% against measured oxides. That one was 1.6 to 1.8 times too high for five of nine films with much La or Zr, and only 0.4 to 0.6 of the four highest measured constants, those of Nb₂O₅, SrTa₂O₆, LaLuO₃ and a bismuth borate.", "electronic_dielectric_constant": 3.85, "static_dielectric_constant": 8.45, "mean_born_charges_e": {"Mg": 2.13, "N": -2.39, "O": -2.01, "Si": 3.23}}, "run_times": ["r²SCAN+rVV10 relaxation, perturbation theory with a field and Allen–Feldman sums in our DFT code, 6 runs (97 to 101 atoms): 300 to 391 s each on 16 vCPUs (AMD EPYC)."]}